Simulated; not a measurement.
{"material": "amorphous Si₄O₅N₂", "defect": "Fe in place of Si", "method": "These results are calculated by density functional theory, in the hybrid HSE06 unless a key names another functional. The film is modelled by 6 periodic cells, with no surface, which were chosen from 32 for a low energy, a wide gap and few dangling bonds. First learned NEP potentials quenched them from the melt at about 4 K/ps and a chosen density, with springs against gas molecules, and the learned PET-MAD-S 1.6 annealed those. r²SCAN then aged each by keeping whichever of over 100 local disturbances lowered it, and r²SCAN+rVV10 relaxed it to zero stress. Plain r²SCAN then relaxed its atoms once more. Each site is a random Si atom of a cell. The film only relaxes about the defect, and isn't melted or annealed with it, so an impurity that was there during growth may be bonded otherwise. Our plane-wave PAW DFT code relaxed each charge at fixed volume and spin, first in r²SCAN (500 eV) from distorted starts and from the neighbouring charges' structures, and then in HSE06 (450 eV) from the best of those, at the k-point (¼, ¼, ¼), with Γ too for the band edges. Spin–orbit coupling and zero-point motion are left out. Charged cells have Kumagai and Oba's correction, and vertical levels that of Gake et al., both in our own code, with the film's dielectric constants from perturbation theory in r²SCAN, at Γ in one to three of its cells.", "known_error": "In our tests, mostly on vacancies, H and main-group guests in oxides and nitrides, a site's thermodynamic level in HSE06 moved by 0.05 eV in VASP at the same structures (root mean square), by 0.2 in a cell four times as large, and by 0.2 with 60% more starts, which moved a mean of six sites by 0.1. Most hardly moved, and a few by 1 eV or more. Those starts moved HSE06's vertical levels by 0.4 eV, and formation energies in both HSE06 and r²SCAN by 0.2, apart from two sites in Si₃N₄. Where we compared them, HSE06's gaps of such cells lay from about 1.5 eV under measured ones (SiO₂ and AlN) to about 1 over (Nb₂O₅), so whether a level near an edge is in a real film's gap isn't settled.", "check_against_measurements": "We found no measured level of an identified defect in an amorphous nitride. In HSE06, eleven vertical levels in amorphous oxides were 0.9 eV from measured absorption, photoemission and detrapping energies (root mean square), which misses our bar of 0.6, though an absorption also has the attraction that these leave out. The error in a change was 1.2 eV, against 2.1 for predicting none. HSE06's thermodynamic levels in two silicate glasses failed against redox potentials in melts: under 80% of pairs were in order, and changes were worse than predicting none. A melt compensates each charge and these cells don't, and the errors follow the defect's charge, by about 1 eV for each unit.", "warnings": ["Some of these results are doubtful; see the notes after them."], "definitions": "A level is the Fermi level at which two relaxed charges are equal in energy, whatever barrier lies between them. A vertical level keeps the atoms of its first charge, and has no attraction between electron and hole. Each method's edges are its own highest filled and lowest empty levels of the same cell with nothing added. They can be tail states, and they and the film's own traps can lie on the miscoordinated atoms that a fast quench leaves. U is the level at which a charge gains an electron less that at which it loses one. It is given only at sites where every carrier is on or beside the defect, and the spin on the Fe changes in both steps with no bond between anions made or broken, so its mean needn't be the difference of the mean levels. A carrier counts as spread if under about half of it lies in a sphere of 15 atoms' volume. So small a cell can't hold a shallow, hydrogen-like state. A state with no unpaired electron is spin-restricted. Each method has its own state of each charge, which is the lowest that it found, except that one with a spread carrier has to be 0.7 eV lower to count, and one with a carrier trapped elsewhere 0.5 eV. Charges that weren't tried can be lower, as the film itself can trap further carriers. A bond is any contact within 0.45 Å of the covalent radii's sum that no third atom bridges at over 80°. Formation energies have the Fermi level at the method's own valence edge, and exchange atoms with bcc Fe and Si. They leave out what the glass itself gained, where undoing the defect shows a gain. If the Fe held all the change, its formal valence would be the charge plus 4. An atom's spin or share is that in its Voronoi cell.", "charges_tried": ["+1", "0", "−1", "−2"], "charges_left_out_as_too_large_for_the_cell": ["−3"], "site": "3 of 6", "place_angstrom": [10.22, 0.91, 2.2], "bonds_of_the_Si_that_was_there_in_r2scan": "N at 1.68, N at 1.70, N at 1.75, O at 1.78 Å", "the_host_cells_atoms_by_number_of_bonds_in_r2scan": {"N": {"2": 1, "3": 19}, "O": {"2": 49, "3": 1}, "Si": {"4": 40}}, "structure_before_relaxing_made_from_the_r2scan_host": {"lattice_angstrom": [[11.6, 0.267, -0.137], [0.267, 11.379, 0.111], [-0.137, 0.111, 11.269]], "positions_angstrom": {"N1": [10.66, 8.31, 9.76], "N2": [6.32, 10.65, 8.86], "N3": [9.03, 11.58, 1.66], "N4": [0.38, 2.73, 5.43], "N5": [5.75, 4.04, 0.46], "N6": [9.39, 2.13, 3.01], "N7": [0.46, 5.58, 5.05], "N8": [8.71, 9.1, 3.46], "N9": [8.63, 5.84, 7.69], "N10": [0.14, 0.65, 1.58], "N11": [6.67, 2.21, 2.33], "N12": [10.75, 4.31, 6.97], "N13": [6.75, 9.85, 6.01], "N14": [4.08, 11.04, 10.7], "N15": [3.14, 1.03, 8.37], "N16": [11.04, 7.17, 7.24], "N17": [11.23, 8.55, 4.75], "N18": [7.51, 11.49, 4.0], "N19": [1.23, 5.93, 2.29], "N20": [3.11, 2.29, 5.88], "O21": [8.53, 3.52, 9.01], "O22": [10.58, 6.41, 0.52], "O23": [11.06, 1.41, 7.45], "O24": [10.73, 4.4, 2.2], "O25": [3.9, 9.74, 8.29], "O26": [10.17, 6.84, 2.97], "O27": [8.75, 8.47, 7.62], "O28": [2.94, 11.08, 1.73], "O29": [3.9, 3.63, 8.17], "O30": [2.16, 3.85, 3.79], "O31": [10.66, 10.77, 3.22], "O32": [3.96, 5.94, 7.03], "O33": [4.07, 2.56, 1.99], "O34": [8.33, 3.08, 0.31], "O35": [1.47, 10.13, 3.6], "O36": [3.3, 7.2, 0.8], "O37": [1.34, 1.04, 10.48], "O38": [1.55, 10.59, 7.69], "O39": [4.62, 1.1, 4.02], "O40": [4.81, 9.13, 1.45], "O41": [5.85, 6.69, 0.59], "O42": [3.05, 4.59, 0.67], "O43": [1.83, 1.27, 3.64], "O44": [1.87, 7.54, 6.35], "O45": [5.56, 0.97, 6.52], "O46": [10.76, 10.06, 7.71], "O47": [6.25, 8.66, 4.02], "O48": [3.63, 11.07, 6.06], "O49": [3.56, 2.44, 10.71], "O50": [9.65, 4.41, 4.5], "O51": [1.16, 6.38, 10.83], "O52": [8.02, 4.45, 2.36], "O53": [11.61, 11.2, 5.51], "O54": [8.81, 10.16, 10.03], "O55": [7.75, 1.23, 9.98], "O56": [11.31, 10.87, 10.62], "O57": [6.25, 4.62, 7.84], "O58": [5.22, 0.18, 1.65], "O59": [1.4, 2.96, 7.97], "O60": [4.95, 8.57, 10.26], "O61": [7.26, 5.57, 10.06], "O62": [10.77, 5.58, 9.39], "O63": [6.6, 7.23, 6.44], "O64": [3.04, 6.22, 4.48], "O65": [4.67, 5.67, 9.63], "O66": [4.3, 8.2, 5.75], "O67": [10.1, 9.19, 1.02], "O68": [8.22, 11.56, 7.68], "O69": [10.29, 2.01, 10.48], "O70": [8.93, 7.15, 5.3], "Si71": [2.94, 1.07, 10.08], "Si72": [4.12, 3.39, 0.61], "Si73": [5.16, 1.51, 2.57], "Si74": [3.32, 6.95, 5.93], "Si75": [3.11, 10.95, 7.59], "Si76": [11.1, 5.98, 1.97], "Si77": [7.33, 9.91, 4.32], "Si78": [1.48, 0.11, 2.59], "Si79": [4.7, 5.01, 8.13], "Si80": [7.89, 1.13, 2.8], "Si81": [7.65, 4.85, 8.64], "Si82": [8.73, 2.47, 10.25], "Si83": [4.25, 1.02, 5.56], "Si84": [11.66, 11.25, 7.12], "Si85": [5.82, 5.58, 10.8], "Si86": [10.34, 5.67, 7.84], "Si87": [4.74, 7.85, 0.46], "Si88": [5.88, 8.44, 5.6], "Si89": [10.32, 8.54, 8.07], "Si90": [9.41, 10.02, 2.23], "Si91": [8.19, 7.19, 6.76], "Si92": [10.2, 9.68, 10.7], "Si93": [9.71, 7.88, 4.1], "Si94": [9.41, 3.85, 3.0], "Si95": [1.88, 2.52, 4.67], "Si96": [2.24, 5.98, 0.85], "Si97": [0.07, 2.6, 7.14], "Si98": [2.92, 2.53, 7.57], "Si99": [11.06, 4.46, 5.28], "Si100": [11.49, 0.99, 10.96], "Si101": [11.18, 6.78, 10.39], "Si102": [7.14, 3.5, 1.34], "Si103": [1.76, 5.41, 3.88], "Si104": [6.72, 11.09, 7.17], "Si105": [0.36, 7.08, 5.94], "Si106": [4.88, 10.02, 9.55], "Si107": [7.88, 11.23, 9.26], "Si108": [11.73, 10.12, 4.33], "Si109": [4.36, 10.63, 1.11], "Fe110": [10.22, 0.91, 2.2]}}, "gap_in_hse06_ev": 5.06, "gap_in_r2scan_ev": 4.09, "levels": [{"charges": "+1/0", "above_valence_edge_in_hse06_ev": 0.32, "below_conduction_edge_in_hse06_ev": 4.74, "above_valence_edge_in_r2scan_ev": -0.3, "notes_on_hse06": ["Here a carrier lies mainly on the film's atoms beyond the defect's first neighbours at charge +1, in a trap that the film has anyway or that the defect made."]}, {"charges": "0/−1", "above_valence_edge_in_hse06_ev": 0.87, "below_conduction_edge_in_hse06_ev": 4.19, "above_valence_edge_in_r2scan_ev": 0.71}, {"charges": "−1/−2", "above_valence_edge_in_hse06_ev": 2.84, "below_conduction_edge_in_hse06_ev": 2.23, "above_valence_edge_in_r2scan_ev": 2.43}], "vertical_levels": [{"from_charge": "0", "to_charge": "−1", "above_valence_edge_in_hse06_ev": 1.78, "below_conduction_edge_in_hse06_ev": 3.28}, {"from_charge": "−1", "to_charge": "−2", "above_valence_edge_in_hse06_ev": 3.98, "below_conduction_edge_in_hse06_ev": 1.08}, {"from_charge": "−2", "to_charge": "−1", "above_valence_edge_in_hse06_ev": 1.69, "below_conduction_edge_in_hse06_ev": 3.37}], "u_by_charge_in_hse06_ev": {"−1": 1.96}, "states_in_hse06": [{"charge": "+1", "unpaired_electrons": 3, "carriers": "some trapped elsewhere in the film", "lowest_of_the_charges_tried_at_fermi_levels": "below 0.32 eV", "formation_energy_in_r2scan_ev": 3.84, "correction_included_in_hse06_ev": 0.4, "bonds_of_the_added_Fe": "N at 1.80, N at 1.81, N at 1.87, O at 2.06 Å", "atoms_with_most_spin": [{"atom": "Fe110", "spin": 3.63}, {"atom": "N18", "spin": -0.8, "from_the_added_atom_angstrom": 3.6, "bonds": "Si at 1.68, Si at 1.69 Å"}, {"atom": "N3", "spin": -0.14, "from_the_added_atom_angstrom": 1.9, "bonds": "Si at 1.74, Si at 1.74, Fe at 1.87 Å"}, {"atom": "N10", "spin": 0.11, "from_the_added_atom_angstrom": 1.8, "bonds": "Si at 1.74, Si at 1.75, Fe at 1.81 Å"}], "other_minima": [{"uncorrected_energy_over_this_in_hse06_ev": 0.07, "unpaired_electrons": 5}, {"uncorrected_energy_over_this_in_hse06_ev": 0.62, "unpaired_electrons": 1}], "unpaired_electrons_tried_in_either_method": [1, 3, 5], "starts": {"HSE06": 9, "r²SCAN": 17}, "largest_force_ev_per_angstrom": 0.025, "relaxed_positions_of_atoms_that_moved_over_0.15_angstrom": {"N3": [8.94, 11.61, 1.87], "N6": [9.26, 2.24, 3.12], "N10": [0.31, 0.65, 1.58], "O28": [3.04, 10.99, 1.84], "O31": [10.81, 10.52, 3.02], "O35": [1.55, 10.17, 3.75], "O38": [1.54, 10.64, 7.41], "O53": [11.36, 11.2, 5.42], "O67": [9.83, 9.18, 0.95], "Si80": [7.84, 1.27, 2.88], "Si94": [9.33, 3.99, 3.01], "Fe110": [10.28, 1.06, 2.21]}}, {"charge": "0", "unpaired_electrons": 4, "carriers": "on or beside the defect", "lowest_of_the_charges_tried_at_fermi_levels": "above 0.32 eV and below 0.87 eV", "formation_energy_in_r2scan_ev": 3.54, "bonds_of_the_added_Fe": "N at 1.80, N at 1.83, N at 1.85, O at 2.07 Å", "atoms_with_most_spin": [{"atom": "Fe110", "spin": 3.63}, {"atom": "N10", "spin": 0.1, "from_the_added_atom_angstrom": 1.8, "bonds": "Si at 1.72, Si at 1.74, Fe at 1.83 Å"}], "other_minima": [{"uncorrected_energy_over_this_in_hse06_ev": -0.45, "unpaired_electrons": 4, "carriers": "some trapped elsewhere in the film"}, {"uncorrected_energy_over_this_in_hse06_ev": -0.23, "unpaired_electrons": 2, "carriers": "some trapped elsewhere in the film"}], "unpaired_electrons_tried_in_either_method": [0, 2, 4], "starts": {"HSE06": 3, "r²SCAN": 18}, "largest_force_ev_per_angstrom": 0.036, "relaxed_positions_of_atoms_that_moved_over_0.15_angstrom": {"N3": [8.97, 11.69, 1.8], "N6": [9.24, 2.26, 3.17], "N10": [0.3, 0.64, 1.53], "O31": [10.75, 10.66, 3.15], "O67": [9.95, 9.27, 1.0], "Si80": [7.83, 1.21, 2.94], "Si94": [9.31, 3.98, 3.04], "Fe110": [10.27, 1.16, 2.19]}}, {"charge": "−1", "unpaired_electrons": 5, "carriers": "on or beside the defect", "lowest_of_the_charges_tried_at_fermi_levels": "above 0.87 eV and below 2.84 eV", "formation_energy_in_r2scan_ev": 4.25, "correction_included_in_hse06_ev": 0.28, "bonds_of_the_added_Fe": "N at 1.85, N at 1.88, N at 1.96, O at 2.08 Å", "atoms_with_most_spin": [{"atom": "Fe110", "spin": 4.1}, {"atom": "N3", "spin": 0.27, "from_the_added_atom_angstrom": 2.0, "bonds": "Si at 1.68, Si at 1.75, Fe at 1.96 Å"}, {"atom": "N6", "spin": 0.23, "from_the_added_atom_angstrom": 1.9, "bonds": "Si at 1.68, Si at 1.76, Fe at 1.85 Å"}, {"atom": "N10", "spin": 0.14, "from_the_added_atom_angstrom": 1.9, "bonds": "Si at 1.69, Si at 1.70, Fe at 1.88 Å"}], "other_minima": [{"uncorrected_energy_over_this_in_hse06_ev": 0.19, "unpaired_electrons": 3}], "unpaired_electrons_tried_in_either_method": [1, 3, 5], "starts": {"HSE06": 2, "r²SCAN": 18}, "largest_force_ev_per_angstrom": 0.018, "relaxed_positions_of_atoms_that_moved_over_0.15_angstrom": {"N3": [8.89, 11.62, 1.76], "N6": [9.2, 2.27, 3.2], "N10": [0.35, 0.65, 1.5], "O28": [3.06, 11.01, 1.83], "O31": [10.76, 10.61, 3.09], "O37": [1.33, 0.98, 10.34], "O50": [9.6, 4.55, 4.56], "O67": [9.94, 9.22, 0.98], "Si94": [9.28, 3.95, 3.08], "Fe110": [10.28, 1.15, 2.2]}}, {"charge": "−2", "unpaired_electrons": 4, "carriers": "on or beside the defect", "lowest_of_the_charges_tried_at_fermi_levels": "above 2.84 eV", "formation_energy_in_r2scan_ev": 6.68, "correction_included_in_hse06_ev": 1.22, "bonds_of_the_added_Fe": "N at 1.89, N at 1.91, N at 2.01 Å", "atoms_with_most_spin": [{"atom": "Fe110", "spin": 3.61}, {"atom": "N3", "spin": 0.13, "from_the_added_atom_angstrom": 2.0, "bonds": "Si at 1.65, Si at 1.70, Fe at 2.01 Å"}], "unpaired_electrons_tried_in_either_method": [0, 2, 4], "starts": {"HSE06": 1, "r²SCAN": 22}, "largest_force_ev_per_angstrom": 0.012, "relaxed_positions_of_atoms_that_moved_over_0.15_angstrom": {"N3": [9.25, 11.69, 1.93], "N6": [9.19, 2.38, 3.42], "N8": [8.83, 9.39, 3.66], "N10": [0.43, 0.66, 1.53], "N17": [11.35, 8.55, 4.92], "N18": [7.16, 11.62, 3.77], "O23": [10.97, 1.4, 7.27], "O24": [10.6, 4.55, 2.35], "O25": [3.72, 9.74, 8.33], "O26": [10.21, 7.07, 3.01], "O28": [3.1, 10.96, 1.91], "O31": [11.13, 9.93, 2.75], "O32": [4.07, 5.89, 6.93], "O33": [4.26, 2.34, 1.96], "O35": [1.65, 10.29, 3.87], "O37": [1.27, 0.88, 10.32], "O38": [1.51, 10.7, 7.26], "O42": [3.06, 4.48, 0.79], "O44": [1.95, 7.46, 6.5], "O48": [3.79, 11.04, 6.09], "O50": [9.59, 4.7, 4.61], "O52": [7.91, 4.6, 2.34], "O53": [11.25, 11.16, 5.29], "O54": [8.78, 10.17, 9.84], "O56": [11.2, 10.8, 10.76], "O58": [5.36, 0.04, 1.56], "O67": [9.6, 9.18, 0.9], "Si72": [4.15, 3.25, 0.67], "Si73": [5.44, 1.26, 2.65], "Si80": [8.02, 1.23, 2.87], "Si84": [11.55, 11.26, 6.88], "Si90": [9.59, 10.11, 2.26], "Si92": [10.04, 9.67, 10.72], "Si93": [9.8, 8.08, 4.2], "Si94": [9.23, 4.02, 3.16], "Si108": [11.8, 10.05, 4.21], "Fe110": [10.51, 1.52, 2.35]}}], "notes_on_the_results": {"warnings": ["HSE06 often shares a hole between two O in silica, as at five of our six sites of Al there, where spin resonance finds it on one."]}}